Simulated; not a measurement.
{"reaction": "[VOF₂(H₂O)₃]⁺ + H⁺ + e⁻ ⇌ [VF₂(OH)(H₂O)₃]⁺", "what": "Reduction of V(V) with 2 × fluoride, at a net charge of +1, to V(IV), with a proton for each electron", "ligand": {"name": "fluoride", "as_a_neutral_molecule": "HF", "SMILES_without_its_movable_protons,_and_with_its_donors_numbered": "[F-:1]"}, "about": "An equilibrium in water at 25 °C and infinite dilution, of the sort that decides what wet etches, cleans and polishes dissolve and keep in solution. A complex here has one central atom, and is given in its lowest form found, with whatever number of bound waters that has. Ions and ligands are crossed to fill series, so many of these species would really precipitate, polymerise or react further, or form too slowly to be seen, and none of that is considered.", "series": ["Reduction of M(V) with 2 × fluoride, at a net charge of +1, to M(IV), with a proton for each electron", "Reduction of V(V) with 2 × L, at a net charge of +1, to V(IV), with a proton for each electron", "Reduction of V(V) with n × fluoride, at a net charge of +1, to V(IV), with a proton for each electron", "Reduction of V(V) with 2 × fluoride, at a net charge of q, to V(IV), with a proton for each electron"], "method": {"solvent": "There are two models of the water, both inside a continuum. The fuller one gives each solute 12 explicit outer waters, beyond any that are bound to its centre. The other has no outer waters. The continuum has no hydrogen bonds, and hydrates small or highly charged ions too weakly, so without outer waters a reaction that neutralises charge is often too favourable by many powers of ten.", "structures": "The learned potential OrbMol-v2, with a cheap continuum and corrections from DFT, searched the number of bound waters, the donors, the protons' places, the shape and the conformation. The lowest forms were then relaxed in B3LYP-D4 by PySCF, in C-PCM water with SMD's radii, with def2-SVP on H to F, def2-TZVP on heavier atoms (less the main groups' f functions), and diffuse functions on N, chalcogens and halogens. They were ranked by their free energy in ωB97M-V, the main method, less 8 kJ/mol for each bound water, which is our estimate of its gain from outer waters. The lowest was given outer waters, as were any close second and any likely form with one or two more bound waters, which may last only among outer ones. The lowest of those was then taken, by that method and the potential's vibrations, or by DFT's own where those were in doubt. It's used in every method. The model with no outer waters uses the form from which that cluster was begun, which needn't be its own lowest. Except under its clusters, a species is described below as it is with no outer waters.", "outer_waters": "The learned potential searched about 250 arrangements of the outer waters on that form, and B3LYP-D4 relaxed the whole of the likeliest cluster in which the solute keeps its protons and ligands. Its vibrations are from one-sided differences of DFT's forces, less the potential's estimate of their anharmonic error. A solute X has the chemical potential of X(H₂O)₁₂, less that of (H₂O)₁₂ at a twelfth of the liquid's concentration. One minimum so stands for the liquid's many arrangements. Bound waters may come off as it relaxes, which leaves more than 12 outer ones, and those further ones are subtracted at water's own chemical potential. The solute's conformation isn't searched again among the waters, so it may keep an inner hydrogen bond that they would really open. A free ligand, or an ion with only water's ligands, usually has the mean of two or three independent searches. Any CCSD(T) value with outer waters is ωB97M-V's, plus what CCSD(T) changes in the reaction without them, in which each proton is for this counted as H₃O⁺ less H₂O. There is none if a species has another form among the waters.", "free_energies": "All methods share the terms for nuclear motion: a rigid rotor with B3LYP-D4's unscaled harmonic vibrations, from differences of its forces, with Grimme's free-rotor entropy for modes under about 100 cm⁻¹. Small imaginary wavenumbers, which waters' nearly free turns often give, count as real. The terms include the spin's multiplicity and the symmetry number, which for a complex and its clusters is that of its donors on the nearest ideal polyhedron, halved if it's chiral and its ligand isn't. A linear complex has the whole molecule's, if that is larger. Other forms, conformers and orbital degeneracy aren't counted. Solutes are at 1 mol/L, and water is the pure liquid.", "stand_ins": "So it searched again, with a closed-shell element standing in for the centre, for the outer waters of [VOF₂(H₂O)₃]⁺. DFT relaxed both results with the real element, and the second was taken if it was clearly lower or a new form.", "energies": "Final energies are single points by PySCF, in the def2-TZVPD basis with density fitting, in SMD's continuum of water at 25 °C, with SMD18's radii for Br and I and at least 2 Å for each metal. Elements past Kr have def2's scalar-relativistic core potentials, and there is no other relativity, no spin–orbit coupling and no counterpoise correction. The second continuum is C-PCM, with 1.2 times the van der Waals radii (1.32 Å for H, and at least 2.4 Å for metals) and no surface tensions. The values in a vacuum are on the same structures. There most ions with two or more negative charges don't bind their last electrons, which only the basis holds in. ωB97M-V was repeated in def2-QZVPPD, as a check of the basis. Psi4 repeated ωB97M-V as a second code, with PCMSolver's IEF-PCM on the same spheres, in the median of five tilings. It began from PySCF's orbitals in a small basis, and took from PySCF SMD's surface tensions and any core potentials' integrals. Open shells are unrestricted. Several fillings of the centre's open shell were tried where its levels lie close.", "water": "With outer waters, a water molecule's chemical potential is the step from (H₂O)₁₂ to (H₂O)₁₃, by the means of about 16 searches of each. Without them, it's that of one molecule in the continuum, at 55.34 mol/L.", "electrons": "The electron is at the standard hydrogen electrode, with H₂ gas at 1 bar calculated in the same method.", "properties": "Charges, spins and Wiberg's bond orders are of ωB97M-V's orbitals in SMD, in intrinsic atomic orbitals that are built on the free atoms' Hartree–Fock orbitals. The frontier levels are that calculation's too, where the lowest empty one is often a diffuse state, and the dipole is about the centre of mass.", "tests": "Of 464 species that were searched again with twice the starts, 13 came out over 14 kJ/mol lower with outer waters, which is 2.5 powers of ten in a constant, and 13 as much higher. The largest fall was 25 kJ/mol. Of 925 searches of outer waters on ions that had several, 1 ended over 25 kJ/mol above their middle one, or the lower of two. Such a stray is left out, but wouldn't be noticed in a complex with a ligand, which nearly always has only one. In 189 reactions with no outer waters, ωB97M-V/def2-QZVPPD was 2.9 kJ/mol from the main method on average (4.2% of their free energies' mean size). In 189 reactions with no outer waters, ωB97M-V by Psi4 was 0.9 kJ/mol from the main method on average (1.3% of their free energies' mean size).", "runs": "The runs below include those on rival forms, whose warnings needn't apply to the forms that are used."}, "results": [{"model": "with 12 outer waters", "equation": "[VOF₂(H₂O)₃]⁺ + H⁺ + e⁻ ⇌ [VF₂(OH)(H₂O)₃]⁺", "known_error": "Against 76 potentials that were measured, or follow from measured constants, ωB97M-V's values with 12 outer waters were 0.20 V off on average (34% of their mean size), with a mean error of +0.12. The other methods' average misses were: PBE0-D3(BJ) 0.19, r²SCAN-D4 0.31, CCSD(T) 0.08 (on 12). Between like-charged cases that differ only in the ion or the ligand, the 104 changes were off by 35% of their measured mean size, and 96% of the 83 of 0.2 V or more had the right sign. Within one oxidation state, the 46 changes were off by 14% of their measured mean size, and 100% of the 35 of 0.2 V or more had the right sign. The check of ωB97M-V, whose marks were 0.3 V, 50% and 85%, was passed. For the 6 with this case's charges, the mean error was +0.16, with a standard deviation of 0.28. Too few have this ion or this ligand to give an error for those.", "scatter": "Independent searches of one solute's outer waters scatter by about 6 kJ/mol, which here is a standard deviation of about 0.08 in the value.", "standard potential against the hydrogen electrode, in V": {"ωB97M-V": 1.09, "PBE0-D3(BJ)": 0.91, "r²SCAN-D4": 0.37}, "agreement": "The 3 methods agree in sign, and span 0.72, or 66% of ωB97M-V's value. They share the structures and the model of the water, whose errors aren't in that spread."}, {"model": "with no outer waters", "equation": "[VOF₂(H₂O)₃]⁺ + H⁺ + e⁻ ⇌ [VF₂(OH)(H₂O)₃]⁺", "known_error": "Against 76 potentials that were measured, or follow from measured constants, ωB97M-V's values with no outer waters were 0.47 V off on average (83% of their mean size), with a mean error of +0.43. The other methods' average misses were: PBE0-D3(BJ) 0.36, r²SCAN-D4 0.27, LC-ωPBE-D3(BJ) 0.44, CCSD(T) 0.29 (on 12). Between like-charged cases that differ only in the ion or the ligand, the 104 changes were off by 29% of their measured mean size, and 99% of the 83 of 0.2 V or more had the right sign. Within one oxidation state, the 46 changes were off by 18% of their measured mean size, and 100% of the 35 of 0.2 V or more had the right sign. The check of ωB97M-V, whose marks were 0.3 V, 50% and 85%, was missed. For the 6 with this case's charges, the mean error was +0.26, with a standard deviation of 0.21. Too few have this ion or this ligand to give an error for those.", "standard potential against the hydrogen electrode, in V": {"ωB97M-V": 1.17, "PBE0-D3(BJ)": 1.08, "r²SCAN-D4": 0.54, "LC-ωPBE-D3(BJ)": 1.11}, "agreement": "The 4 methods agree in sign, and span 0.63, or 54% of ωB97M-V's value. They share the structures and the model of the water, whose errors aren't in that spread.", "in_another_continuum": {"ωB97M-V in C-PCM": 1.25}, "repeats": {"ωB97M-V": 1.169, "ωB97M-V/def2-QZVPPD": 1.198, "ωB97M-V by Psi4": 1.168}}], "change_per_unit_of_pH_V": -0.059, "free_energy's_parts_kJ_per_mol, with H₂ as the reductant": {"ωB97M-V energy in a vacuum": -167.6, "ωB97M-V SMD solvation": 36.1, "B3LYP-D4 nuclear motion, with spin and symmetry": 18.7, "total with no outer waters": -112.8, "ωB97M-V change to the model with outer waters": 7.9, "total with 12 outer waters": -104.9}, "species": [{"species": "[VOF₂(H₂O)₃]⁺", "spin": "singlet", "coordination_number": 6, "shape": "distorted octahedral", "opposite_each_other": ["F and H₂O", "F and H₂O", "H₂O and O"], "bonds_to_the_centre": [{"donor": "F", "B3LYP-D4_lengths_Å": [1.757, 1.757], "ωB97M-V_bond_orders": [0.8, 0.8]}, {"donor": "O", "B3LYP-D4_lengths_Å": [1.557], "ωB97M-V_bond_orders": [2.21]}, {"donor": "H₂O", "B3LYP-D4_lengths_Å": [2.065, 2.067, 2.247], "ωB97M-V_bond_orders": [0.36, 0.35, 0.18]}], "ωB97M-V_charges_e": {"V": 1.6, "F, on average": -0.45, "H₂O, on average": 0.2, "O": -0.3}, "most_positive_proton": {"on": "O", "ωB97M-V_charge_e": 0.457, "B3LYP-D4_bond_length_Å": 0.974}, "ωB97M-V_levels_eV": {"highest filled": -12.644, "lowest empty": -1.996}, "ωB97M-V_dipole_D": 15.43, "ωB97M-V_SMD_solvation_energy_kJ_per_mol": -405.7, "B3LYP-D4_zero_point_energy_kJ_per_mol": 223.7, "symmetry_number": 1, "searched": {"relaxations by the learned potential": 264, "constitutions ranked by DFT": 20, "forms that DFT began to relax": 6}, "other_forms": [{"form": "[VOF₂(H₂O)₂]⁺", "spin": "singlet", "shape": "square pyramidal", "donors": {"F": 2, "H₂O": 2, "O": 1}, "free_energy_above_it_with_no_outer_waters_kJ_per_mol": {"ωB97M-V": 11.0, "PBE0-D3(BJ)": 7.3, "r²SCAN-D4": 15.3, "LC-ωPBE-D3(BJ)": 6.0}}], "B3LYP-D4_harmonic_wavenumbers_cm⁻¹": "108 130 139 176 185 196 234 251 261 284 302 325 328 341 409 483 511 559 637 665 668 816 859 1095 1584 1631 1652 3712 3719 3747 3786 3788 3823", "B3LYP-D4_atoms_Å": "V 0.000 0.000 0.000; F 0.341 1.509 0.832; F 0.966 -1.055 1.020; O -0.949 -1.699 -0.696; O 0.858 0.117 -1.293; O -1.511 -0.256 1.643; O -1.603 0.961 -0.877; H -1.852 -1.894 -0.386; H -0.954 -1.817 -1.663; H -2.266 0.350 1.726; H -1.855 -1.139 1.859; H -2.501 0.729 -0.581; H -1.621 0.962 -1.851", "its_clusters_with_outer_waters": [{"hydrogen_bonds_given_to_the_outer_waters": 6, "hydrogen_bonds_taken_from_them": 1, "ωB97M-V_charge_on_them_e": 0.57, "B3LYP-D4_bonds_to_the_centre_Å": {"F": [1.784, 1.792], "O": [1.565], "H₂O": [1.923, 2.023, 2.332]}, "ωB97M-V_chemical_potential_less_that_with_no_outer_waters_kJ_per_mol": -53.0}], "the_first_cluster's_B3LYP-D4_atoms_Å": "V 0.000 0.000 0.000; F -0.902 1.480 0.423; F 0.815 -0.115 1.591; O 0.582 -1.932 -0.147; O 1.132 0.572 -0.917; O -1.753 -0.919 1.234; O -1.190 -0.423 -1.451; H 0.794 -2.471 0.673; H 0.171 -2.555 -0.831; H -1.695 -1.878 1.472; H -2.625 -0.823 0.820; H -2.101 -0.894 -1.313; H -0.820 -0.741 -2.362; O 2.492 -5.497 0.639; H 2.138 -6.385 0.798; H 2.348 -5.327 -0.326; O -4.490 -1.353 -3.773; H -5.178 -0.669 -3.821; H -4.937 -2.169 -4.051; O -3.445 -1.560 -1.197; H -3.271 -2.516 -1.022; H -3.865 -1.517 -2.087; O 1.104 -3.556 1.852; H 1.637 -4.303 1.458; H 1.600 -3.233 2.620; O 2.075 -4.783 -1.966; H 1.140 -4.470 -2.048; H 2.224 -5.392 -2.704; O -2.651 -4.116 -0.612; H -2.316 -4.048 0.317; H -3.203 -4.911 -0.649; O -0.350 -3.562 -1.956; H -1.230 -3.851 -1.616; H -0.500 -2.921 -2.689; O 3.012 -2.149 -1.733; H 2.838 -3.104 -1.888; H 2.296 -1.895 -1.119; O -0.403 -1.406 -3.642; H 0.531 -1.188 -3.904; H -1.018 -1.172 -4.384; O 2.224 -0.977 -4.078; H 2.565 -1.366 -3.231; H 2.484 -0.044 -4.052; O -2.318 -0.768 -5.439; H -3.124 -0.981 -4.913; H -2.374 -1.330 -6.226; O -1.606 -3.585 1.845; H -2.017 -3.888 2.668; H -0.631 -3.708 1.956"}, {"species": "[VF₂(OH)(H₂O)₃]⁺", "spin": "doublet", "spins_tried": ["doublet"], "ωB97M-V_⟨S²⟩": 0.759, "coordination_number": 6, "shape": "octahedral", "opposite_each_other": ["F and H₂O", "F and OH", "H₂O and H₂O"], "bonds_to_the_centre": [{"donor": "F", "B3LYP-D4_lengths_Å": [1.794, 1.8], "ωB97M-V_bond_orders": [0.72, 0.72]}, {"donor": "OH", "B3LYP-D4_lengths_Å": [1.732], "ωB97M-V_bond_orders": [1.21]}, {"donor": "H₂O", "B3LYP-D4_lengths_Å": [2.028, 2.085, 2.14], "ωB97M-V_bond_orders": [0.38, 0.34, 0.28]}], "ωB97M-V_charges_e": {"V": 1.63, "F, on average": -0.53, "H₂O, on average": 0.2, "OH": -0.19}, "ωB97M-V_spin_on_the_centre": 1.03, "most_positive_proton": {"on": "O", "ωB97M-V_charge_e": 0.454, "B3LYP-D4_bond_length_Å": 0.974}, "ωB97M-V_levels_eV": {"highest filled": -11.2, "lowest empty": -1.419}, "ωB97M-V_dipole_D": 12.14, "ωB97M-V_SMD_solvation_energy_kJ_per_mol": -369.6, "B3LYP-D4_zero_point_energy_kJ_per_mol": 245.0, "symmetry_number": 1, "searched": {"relaxations by the learned potential": 132, "constitutions ranked by DFT": 9, "forms that DFT began to relax": 7}, "B3LYP-D4_harmonic_wavenumbers_cm⁻¹": "73 121 135 146 156 176 183 223 230 245 264 304 329 363 382 415 428 462 500 545 604 629 701 717 728 831 1575 1586 1598 3711 3723 3738 3745 3788 3798 3817", "B3LYP-D4_atoms_Å": "V 0.000 0.000 0.000; F -1.229 0.094 -1.311; F 1.074 1.285 -0.644; O 0.967 -1.396 -1.109; O 1.645 -0.114 1.364; O -0.892 1.607 0.985; O -0.777 -1.084 1.106; H 0.436 -2.024 -1.629; H 1.491 -0.402 2.279; H -0.694 -1.312 2.049; H -1.402 1.397 1.787; H -0.296 2.339 1.221; H 1.678 -1.904 -0.680; H 2.199 0.683 1.414", "its_clusters_with_outer_waters": [{"hydrogen_bonds_given_to_the_outer_waters": 7, "hydrogen_bonds_taken_from_them": 1, "ωB97M-V_charge_on_them_e": 0.62, "B3LYP-D4_bonds_to_the_centre_Å": {"F": [1.825, 1.867], "OH": [1.705], "H₂O": [2.015, 2.063, 2.129]}, "ωB97M-V_chemical_potential_less_that_with_no_outer_waters_kJ_per_mol": -45.1}], "the_first_cluster's_B3LYP-D4_atoms_Å": "V 0.000 0.000 0.000; F -1.551 -0.779 -0.562; F 0.253 0.923 -1.603; O 1.014 -1.532 -0.829; O 1.826 1.018 0.402; O -1.056 1.667 0.602; O 0.115 -0.537 1.614; H 1.976 -1.378 -1.074; H 2.079 1.017 1.343; H 0.681 -0.136 2.402; H -0.756 2.054 1.477; H -1.040 2.430 -0.038; H 0.949 -2.402 -0.342; H 1.822 1.981 0.114; O 2.524 1.103 -3.046; H 1.652 1.072 -2.590; H 2.338 0.921 -3.980; O 1.499 0.708 3.270; H 0.919 1.511 3.329; H 1.666 0.379 4.189; O 2.003 -0.279 5.758; H 1.244 -0.217 6.359; H 2.715 0.195 6.217; O 1.191 4.923 1.925; H 1.903 5.392 2.384; H 1.592 4.512 1.118; O -2.197 3.442 4.631; H -3.005 3.743 4.187; H -1.958 4.174 5.222; O -0.190 2.757 2.886; H 0.305 3.575 2.639; H -0.904 3.035 3.509; O -0.889 3.877 -0.913; H -1.352 4.012 -1.753; H -1.116 4.647 -0.329; O -1.184 5.881 0.892; H -1.887 5.710 1.538; H -0.346 5.650 1.358; O 3.483 -1.076 -1.662; H 4.070 -0.765 -0.956; H 3.275 -0.272 -2.198; O 1.784 3.556 -0.336; H 0.887 3.694 -0.719; H 2.430 3.677 -1.076; O 3.488 3.618 -2.465; H 3.227 2.707 -2.745; H 4.425 3.552 -2.225; O 0.761 -3.809 0.510; H 0.885 -3.649 1.460; H 1.423 -4.481 0.285"}], "run_times": ["a search by a learned potential (OrbMol-v2, with a cheap continuum), with single points by B3LYP-D4 in C-PCM water in PySCF, 2 runs (3 to 16 atoms): 18 to 144 s each on 8 vCPUs (AMD EPYC).", "relaxation of the likeliest forms by B3LYP-D4 in C-PCM water, in PySCF, 2 runs (16 to 17 atoms): 308 to 493 s each on 8 vCPUs (AMD EPYC).", "a search by a learned potential (OrbMol-v2, with a cheap continuum), with single points and forces by B3LYP-D4 in C-PCM water in PySCF, 2 runs (16 to 17 atoms): 149 to 252 s each on 8 vCPUs (AMD EPYC).", "relaxation of the likeliest forms by B3LYP-D4 in C-PCM water, in PySCF (3 atoms): 17 s on 4 vCPUs (AMD EPYC).", "vibrations by B3LYP-D4 in C-PCM water, in PySCF, 3 runs (2 to 10 atoms): 5 to 179 s each on 4 vCPUs (AMD EPYC, Intel Xeon).", "def2-TZVPD single points in PySCF, in four functionals in SMD water, and in ωB97M-V also in C-PCM and a vacuum, 8 runs (2 to 14 atoms): 5 to 503 s each on 4 vCPUs (AMD EPYC, Intel Xeon).", "vibrations by B3LYP-D4 in C-PCM water, in PySCF, 2 runs (13 to 14 atoms): 162 to 193 s each on 16 vCPUs (AMD EPYC).", "a search for forms with more bound waters by a learned potential (OrbMol-v2, with a cheap continuum), with single points by B3LYP-D4 in C-PCM water in PySCF (16 atoms): 38 s on 8 vCPUs (Intel Xeon).", "a search of outer waters by a learned potential (OrbMol-v2, with a cheap continuum), 2 runs (49 to 50 atoms): 717 to 783 s each on 32 vCPUs (AMD EPYC, Intel Xeon).", "relaxation with outer waters by B3LYP-D4 in C-PCM water, in PySCF, 3 runs (49 to 50 atoms): 981 to 1,512 s each on 16 vCPUs (AMD EPYC).", "a search of outer waters by a learned potential (OrbMol-v2, with a cheap continuum), with a closed-shell stand-in for the centre (49 atoms): 1,321 s on 32 vCPUs (AMD EPYC).", "vibrations with outer waters by B3LYP-D4 in C-PCM water, in PySCF, 5 runs (49 to 50 atoms): 1,445 to 1,780 s each on 32 vCPUs (AMD EPYC, Intel Xeon).", "def2-TZVPD single points in PySCF, in three functionals in SMD water, 2 runs (49 to 50 atoms): 1,087 to 1,328 s each on 16 vCPUs (AMD EPYC).", "relaxation by B3LYP-D4 in C-PCM water, in PySCF (2 atoms): 17 s on 4 vCPUs (AMD EPYC).", "ωB97M-V/def2-QZVPPD single point in SMD water, in PySCF, 4 runs (2 to 14 atoms): 5 to 247 s each on 4 vCPUs (AMD EPYC)."]}